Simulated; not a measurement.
{"formula": "YbS", "space_group": "Fm-3m", "property": "the optical frequencies, with the atoms that move in each", "method": {"name": "lattice dynamics at Γ, starting from the crystal as relaxed in LDA", "program": "our DFT code", "run_in": "LDA", "as_run": ["Our DFT code calculated the vibrations at Γ by perturbation theory in LDA, for the relaxed crystal."], "in_general": "The harmonic frequencies at the zone centre of the primitive cell are calculated in the ground state's own method and magnetic order, for a metal or an insulator. They leave out the longitudinal shift, anharmonicity and the rest of the zone, so they can't show that a crystal is stable. Against 15 or more crystals' measurements, r²SCAN's and HSE06's highest frequency was typically 2 or 3% off, more if soft. Our DFT code gives the force constants, or VASP the forces on displaced atoms, from which our own scripts take them. The scripts impose the crystal's symmetry and the acoustic sum rule, and find the modes."}, "notes": ["Our DFT code calculated the vibrations at Γ by perturbation theory in LDA, for the relaxed crystal."], "structure": {"cell": {"a": 5.395}, "sites": [["Yb", "4a", 0, 0, 0], ["S", "4b", 0.5, 0.5, 0.5]], "relaxed_in": "LDA", "starting_structure": "a measured one from the Crystallography Open Database"}, "values": {"lowest_optical_vibration_at_Γ_in_cm⁻¹": 254, "highest_vibration_at_Γ_without_the_longitudinal_shift_in_cm⁻¹": 254}, "notes_on_the_results": {"notes": ["Optical vibrations at Γ in cm⁻¹: 254 (×3). Its kinetic energy is 84% S and 16% Yb.", "Each element's frequency in cm⁻¹, if one of its atoms moved in every primitive cell, all in step, with the other atoms held, as a root mean square over sites and directions: Yb 101 and S 234. That leaves out the forces between an atom and its own copies, the nearest 3.8 Å away, so an atom that moved alone could be far faster. The root mean square of all the frequencies at Γ, with the three acoustic ones as zero, is 180 cm⁻¹."]}, "run_times": {"this_calculation": ["Our DFT code, LDA DFPT Γ-point phonons with their ground state (2 atoms, 17×17×17 k-mesh): 22 s on 4 vCPUs (Intel Xeon)."]}}